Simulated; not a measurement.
{"formula": "Ca2NiCoSi4O12", "space_group": "C2", "property": "effective masses", "method": {"name": "r²SCAN+U without spin–orbit coupling or phonons, as the bare bands' conductivity masses, averaged over each edge's carriers at 300 K", "program": "The DFT code and BoltzTraP2 26.3.1", "known_error": "We have no test on magnets or on bands as narrow as its electrons' and holes', whose masses depend strongly on the functional and the U, and whose real carriers often hop as small polarons."}, "notes": ["A carrier's mass is the harmonic mean over directions.", "The distance to the next band is the least at one k-point, among the states within 0.1 eV of the edge.", "The masses are averaged over magnetic domains.", "The moments are held in their order, which a real crystal may have lost at 300 K. Another order, even of nearly the same energy, can halve or double a heavy mass.", "Values are capped at 50 mₑ. A heavier mass is only rough, and the interpolation's noise can make it far too light.", "These masses can depend strongly on the U, and with the same U two codes differed by a quarter in one of our tests. Real carriers in such a crystal may hop as small polarons, which are left out.", "The remaining notes are on the crystal's structure and ground state.", "In our tests on oxides, the gap in r²SCAN with a U missed measured ones by 0.5 eV on average, and was about as often too wide as too narrow.", "r²SCAN+U can choose the wrong magnetic order, or give one to a crystal that really has none."], "structure": {"cell": {"a": 9.801, "b": 8.915, "c": 5.249, "beta": 105.81}, "sites": [["Ca", "2a", 0, 0, 0], ["Ca", "2b", 0, 0.4039, 0.5], ["Ni", "2a", 0, 0.6106, 0], ["Co", "2b", 0, 0.7936, 0.5], ["Si", "4c", 0.2131, 0.1092, 0.521], ["Si", "4c", 0.2124, 0.295, 0.0194], ["O", "4c", 0.1167, 0.6134, 0.3915], ["O", "4c", 0.1174, 0.7893, 0.8982], ["O", "4c", 0.1386, 0.4524, 0.9284], ["O", "4c", 0.1398, 0.952, 0.4283], ["O", "4c", 0.1482, 0.1832, 0.755], ["O", "4c", 0.1498, 0.2208, 0.2561]], "relaxed_in": "r²SCAN+U (U = 2.4 eV on Ni and 2.3 eV on Co)", "starting_structure": "a calculated one from the Materials Project"}, "values": {"electron_mass_mₑ": "over 50", "electron_masses_by_direction_mₑ": {"along c": "over 50", "along b": "over 50", "normal to the bc plane": "over 50"}, "electron_density_of_states_mass_mₑ": 25, "effective_density_of_conduction_states_at_300_K_per_cm3": 3.1e+21, "distance_to_the_next_conduction_band_of_its_spin_eV": 0.3, "hole_mass_mₑ": "over 50", "hole_masses_by_direction_mₑ": {"at 17° from c": "over 50", "along b": "over 50", "at 17° from the normal to the bc plane": "over 50"}, "hole_density_of_states_mass_mₑ": 18, "effective_density_of_valence_states_at_300_K_per_cm3": 1.9e+21, "distance_to_the_next_valence_band_of_its_spin_eV": 0.03}, "ground_state": {"method": "r²SCAN+U", "program": "dft", "energy_above_hull_meV_per_atom": 0, "magnetic_order": "antiferromagnetic"}, "notes_on_the_results": {"notes": ["Electrons: 140 mₑ along c, 9900 along b and 11000 normal to the bc plane, with a harmonic mean of 400. Their density-of-states mass, with all bands and valleys, is 25.0 mₑ. At the edge's own wavevector, the next band of its spin lies 0.35 eV higher. Among the states within 0.1 eV of the edge, that vertical distance falls to about 0.30 eV.", "Holes: 72 mₑ at 17° from c, 110 along b and 130 at 17° from the normal to the bc plane, with a harmonic mean of 98. Their density-of-states mass, with all bands and valleys, is 18.2 mₑ. At the edge's own wavevector, the next band of its spin lies 0.13 eV lower. Among the states within 0.1 eV of the edge, that vertical distance falls to about 0.03 eV.", "The magnetic cell is twice as large as the crystal's primitive cell. That folds the bands, so the next band can be the same one, brought from another wavevector."]}, "run_times": {"this_property": ["r²SCAN+U single point with band energies, 4 runs (40 atoms, 96 k-points, spin-polarised): from 2.3 min (bands at 68 k-points) to 5.4 min (bands at 320 k-points) on 16 vCPUs (AMD EPYC), summing to 15 min.", "BoltzTraP2, band interpolation and Boltzmann transport (40 atoms, 14 bands, 68 irreducible k-points): 5 s on 4 vCPUs (AMD EPYC).", "Together these used 4.1 vCPU-hours."]}}